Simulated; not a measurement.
{"formula": "Sb3O4Cl", "space_group": "P2/c", "property": "Seebeck coefficient against doping and temperature", "of": {"carriers": "electrons"}, "method": {"name": "Boltzmann equation at a constant relaxation time, on r²SCAN's bands with spin–orbit coupling", "program": "The DFT code and BoltzTraP2 26.3.1", "known_error": "In our only tests with gaps over 1 eV in r²SCAN, on three oxides and TiCoSb, whose gaps reach 2.2 eV, it fell short of all 14 measured coefficients, typically by a third. Our checks add no k-points between the lines that a note describes, so a value can occasionally be off by several times what they show, above all where many bands cross near an edge, as in a supercell."}, "notes": ["Each mass is that of one parabolic band with as many electrons and the same conductivity or Seebeck coefficient.", "The values without an axis are for grains of all orientations side by side. In so low a symmetry the axes are the conductivity's principal ones, which are found anew at each doping and temperature.", "While one sign of carrier conducts, the coefficient depends on how the relaxation time changes with energy, and not on its length. The second set of values has scattering in proportion to the density of states, which in doped crystals missed measurements by more, nearly always falling short, and sometimes had the wrong sign.", "The highest power factor is sought among the dopings of 10¹⁷ to 10²¹ per cm³ that give the coefficient the carriers' own sign, and leave the Fermi level within 0.5 eV of the gap.", "Doping only moves the Fermi level in the static crystal's bands, which is crude at 10²¹ per cm³. Phonon drag and polarons are left out, and whether the crystal can be so doped or so heated isn't calculated.", "The remaining notes are on the crystal's structure and ground state.", "The gap in r²SCAN is typically 20 to 30% too narrow, by our tests."], "structure": {"cell": {"a": 9.817, "b": 5.32, "c": 5.643, "beta": 95.22}, "sites": [["Sb", "2e", 0, 0.1796, 0.25], ["Sb", "4g", 0.2931, 0.2939, 0.6995], ["O", "4g", 0.1162, 0.0847, 0.6032], ["O", "4g", 0.2099, 0.4736, 0.9544], ["Cl", "2f", 0.5, 0.2979, 0.25]], "relaxed_in": "r²SCAN", "starting_structure": "a calculated one from the Materials Project"}, "values": {"net_doping_per_cm3": [1e+18, 1e+19, 1e+20, 1e+21], "seebeck_coefficient_microvolt_per_K": {"300 K": [-569, -372, -189, -68], "600 K": [-678, -480, -288, -126], "900 K": [-737, -539, -343, -162]}, "seebeck_coefficient_with_scattering_by_density_of_states_microvolt_per_K": {"300 K": [-500, -303, -121, -33], "600 K": [-603, -405, -214, -74], "900 K": [-667, -469, -275, -106]}, "seebeck_coefficient_by_axis_microvolt_per_K": {"best conducting": {"300 K": [-553, -356, -172, -79], "600 K": [-700, -502, -307, -131], "900 K": [-748, -549, -352, -162]}, "second": {"300 K": [-594, -397, -214, -75], "600 K": [-674, -476, -285, -127], "900 K": [-737, -539, -343, -162]}, "third": {"300 K": [-562, -366, -180, -23], "600 K": [-649, -451, -256, -112], "900 K": [-717, -519, -324, -161]}}, "conductivity_over_relaxation_time_1e18_per_ohm_m_s": {"300 K": [0.024, 0.23, 2.2, 14], "600 K": [0.018, 0.18, 1.7, 14], "900 K": [0.015, 0.15, 1.5, 13]}, "conductivity_over_relaxation_time_by_axis_1e18_per_ohm_m_s": {"best conducting": {"300 K": [0.028, 0.28, 2.5, 21], "600 K": [0.022, 0.22, 2.2, 20], "900 K": [0.019, 0.19, 1.9, 18]}, "second": {"300 K": [0.023, 0.23, 2.3, 15], "600 K": [0.019, 0.19, 1.8, 15], "900 K": [0.016, 0.16, 1.5, 14]}, "third": {"300 K": [0.019, 0.19, 1.8, 6.9], "600 K": [0.013, 0.13, 1.2, 7.3], "900 K": [0.0093, 0.093, 0.89, 7.0]}}, "fermi_level_above_the_conduction_band_bottom_eV": {"300 K": [-0.1, -0.04, 0.03, 0.15], "600 K": [-0.28, -0.16, -0.03, 0.13], "900 K": [-0.48, -0.3, -0.12, 0.1]}, "conductivity_mass_in_electron_masses": {"300 K": [1.2, 1.2, 1.3, 1.9], "600 K": [1.6, 1.6, 1.6, 2.0], "900 K": [1.9, 1.9, 1.9, 2.2]}, "seebeck_mass_in_electron_masses": {"300 K": [1.8, 1.8, 1.9, 2.3], "600 K": [2.1, 2.1, 2.1, 2.4], "900 K": [2.2, 2.2, 2.2, 2.3]}, "highest_power_factor_over_relaxation_time_1e10_W_per_m_K2_s": {"300 K": 8.4, "600 K": 22, "900 K": 33}, "doping_at_that_power_factor_per_cm3": {"300 K": 2e+20, "600 K": 9e+20, "900 K": 1e+21}, "seebeck_coefficient_at_that_power_factor_microvolt_per_K": {"300 K": -143, "600 K": -135, "900 K": -164}, "gap_of_these_bands_eV": 3.18}, "ground_state": {"method": "r²SCAN", "program": "dft", "energy_above_hull_meV_per_atom": 4, "magnetic_order": "none"}, "notes_on_the_results": {"notes": ["The bands have a gap of 3.18 eV, against a gap of 3.22 eV without spin–orbit coupling.", "Within 0.3 eV of their bottom, the conduction bands have minima at a point near k = (0.14, 0, −0.17) (2 valleys), at the zone-boundary point k = (0.5, 0, 0) (one valley, 0.16 eV higher), at the zone-boundary point k = (0, 0.5, 0) (one valley, 0.17 eV higher) and at a point near k = (0.25, 0, −0.06) (2 valleys, 0.18 eV higher). Here k is in the reciprocal axes of the conventional cell. Valleys with a barrier of under 15 meV between them count as one. Where two bands cross, the interpolation can make the crossing look like a valley.", "The sums count the calculated bands' states within 1.2 eV of the band edges, with BoltzTraP2's limit on the Fermi function's argument (fd._FD_XMAX) set to 60. For the second set, our script finds the mean squared velocity at each energy in bins of 0.005 meV, on up to eight randomly shifted k-meshes.", "BoltzTraP2 interpolated the bands from 627 k-points that symmetry leaves distinct, and misses further points near the edges by about 1 meV. The crystal's lattice planes lie up to 9.8 Å apart, so each k-point near a band edge was put on a line of 12 across the zone, at right angles to those planes. As a check, the sums were repeated with lines of half as many, and with a Fourier series that is smoother from one line to the next, each time with other random shifts. That changes the given tables of Seebeck coefficients and conductivities by 4% or less, with a coefficient's size taken as at least 86 μV/K and at most 500."]}, "run_times": {"this_property": ["r²SCAN+SOC single point with band energies, 3 runs (16 atoms, 36 k-points): from 11 s (bands at 5 k-points) to 81 s (bands at 228 k-points) on 16 vCPUs (AMD EPYC), summing to 1.9 min.", "r²SCAN+SOC single point with band energies, 2 runs (16 atoms, 36 k-points, bands at 196 k-points): 1.9 to 5.5 min each on 16 vCPUs (Intel Xeon).", "BoltzTraP2, band interpolation and Boltzmann transport, 3 runs (16 atoms, 12 bands): from 13 s (333 irreducible k-points) to 17 s (627 irreducible k-points) on 4 vCPUs (AMD EPYC), summing to 44 s.", "BoltzTraP2, band interpolation and search for valleys (16 atoms, 12 bands, 241 irreducible k-points): 3 s on 4 vCPUs (AMD EPYC).", "Together these used 2.5 vCPU-hours."]}}